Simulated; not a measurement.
{"formula": "Zr4CoPdAs2", "space_group": "Pm", "property": "Bader charges", "method": {"name": "r²SCAN, with Bader's analysis of the density", "program": "our DFT code", "known_error": "In our tests on over 100 crystals, our DFT code's and VASP's mean charges of an element differed by 0.01 e in the median, and by about 0.3 e at most, in perchlorates, where our DFT code's match a calculation with all the electrons."}, "notes": ["Sites are numbered by element in the order of the structure's list, and are given only where an element's atoms differ by 0.05 e or more.", "A Bader charge is not an oxidation state: in a salt it's usually smaller, and in an alloy it also counts how the atoms share the space.", "Our own script averages the atoms' charges, and gives any maximum of the density on a bond between two like atoms of a non-metal or metalloid to those atoms.", "Electrons between the atoms, as in an electride, count as an atom's unless the density has a maximum there.", "The remaining notes are on the crystal's structure and ground state.", "r²SCAN puts the magnetic metals Cr, Fe and Co too low in energy beside many of their compounds, so one that has been made can seem unstable, most of all where that element is among its competing phases."], "caution": "The crystal's structure or ground state is in some doubt; see the notes after the results.", "values": {"mean_charges_e": {"Zr": 1.51, "Co": -1.41, "Pd": -1.62, "As": -1.51}, "charges_of_unlike_sites_e": {"Zr1": 1.52, "Zr2": 1.53, "Zr3": 1.45, "Zr4": 1.56, "As1": -1.39, "As2": -1.63}, "mean_basin_volumes_Å3": {"Zr": 15.0, "Co": 19.1, "Pd": 23.0, "As": 22.7}}, "structure": {"cell": {"a": 5.393, "b": 3.778, "c": 7.71, "beta": 110.09}, "sites": [["Zr", "1a", 0, 0, 0], ["Zr", "1a", 0.4788, 0, 0.5093], ["Zr", "1b", 0.0696, 0.5, 0.6628], ["Zr", "1b", 0.5485, 0.5, 0.1342], ["Co", "1a", 0.4024, 0, 0.8767], ["Pd", "1b", 0.1411, 0.5, 0.2812], ["As", "1a", 0.8907, 0, 0.3775], ["As", "1b", 0.6352, 0.5, 0.7875]], "relaxed_in": "r²SCAN", "starting_structure": "a calculated one from the Open Quantum Materials Database"}, "ground_state": {"method": "r²SCAN", "program": "our DFT code", "energy_above_hull_meV_per_atom": 62, "magnetic_order": "antiferromagnetic"}, "notes_on_the_results": {"notes": ["The remaining notes are on the crystal's structure and ground state.", "Only some starts reach its moments, and DFT often gives such a metal moments that the real one lacks, so this one's may not be real."]}, "run_times": {"this_property": ["Our DFT code, r²SCAN single point with Bader charges (16 atoms, 384 k-points, spin-polarised): 5.1 min on 16 vCPUs (Intel Xeon)."]}}